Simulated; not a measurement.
{"formula": "Ce8Sb2S15", "space_group": "I4_1cd", "property": "a calculation that gave no result", "of": "relaxed structure and ground state", "method": {"name": "vdW-DF2", "program": "VASP 6.6.1", "in_general": "The crystal is relaxed with density functional theory in VASP, a plane-wave PAW code, using vdW-DF2, a nonlocal van der Waals functional, with spin. DFT starts from a learned potential's guess (PET-MAD or PET-OMat) where that lies near the starting structure, and from the starting structure too where the guess goes far. A few collinear magnetic orders are tried wherever a moment survives, and the relaxation keeps the starting symmetry unless such an order lowers it. All this is at 0 K, for perfectly ordered crystals, without zero-point energy, spin–orbit coupling or a Hubbard U. VASP gives the energies, forces and stresses, and our own optimiser moves the atoms and the cell, with the stress corrected for the finite cutoff."}, "notes": ["Its times may leave out other runs that it had begun."], "structure": {"relaxed_in": null, "starting_structure": "a measured one from the Crystallography Open Database", "before_relaxation": {"space_group": "I4_1cd", "cell": {"a": 15.787, "c": 19.799}, "sites": [["Ce", "16b", 0.0189, 0.1498, 0], ["Ce", "16b", 0.0196, 0.3455, 0.8804], ["Ce", "16b", 0.1383, 0.2067, 0.248], ["Ce", "16b", 0.1424, 0.3506, 0.0671], ["Sb", "16b", 0.1028, 0.2844, 0.6651], ["S", "8a", 0, 0, 0.0689], ["S", "16b", 0.0235, 0.1714, 0.3612], ["S", "16b", 0.0267, 0.3267, 0.5164], ["S", "16b", 0.0367, 0.3487, 0.1914], ["S", "16b", 0.038, 0.1475, 0.6945], ["S", "16b", 0.1569, 0.1666, 0.1011], ["S", "16b", 0.1589, 0.2464, 0.9411], ["S", "16b", 0.1606, 0.3267, 0.7778]]}}, "notes_on_the_results": {"notes": ["It was stopped before it finished."]}, "run_times": {"this_calculation": ["The learned potential PET-MAD, first guess at the structure, which DFT may not use (100 atoms): 19 s on 4 vCPUs (AMD EPYC).", "VASP, vdW-DF2 single point, unfinished (100 atoms, 4 k-points, spin-polarised, light settings): 10 h on 32 vCPUs (AMD EPYC).", "Together these used 320 vCPU-hours."]}}